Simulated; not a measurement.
{"property": "capture of carriers at a defect's level", "host": "bixbyite In₂O₃", "formula": "In2O3", "space_group": "Ia-3", "defect": "Hf on a site of In next to a vacancy of In", "symbol": "Hf_In–v_In", "level": "(+2/+1)", "lies_on": "site 2 of In's 2 kinds (6 O at a mean 2.19 Å in the crystal) and site 2 of In's 2 kinds (6 O at a mean 2.19 Å in the crystal)", "series": ["Capture at the levels of Hf_In–v_In in bixbyite In₂O₃", "Capture at the (+2/+1) level of Hf_In in bixbyite In₂O₃, alone and with a neighbouring defect", "Capture at the (+2/+1) level of v_In in bixbyite In₂O₃, alone and with a neighbouring defect"], "method": "Every value is calculated by DFT, and not measured, in our plane-wave PAW DFT code. Each is under its method's name: the screened hybrid HSE06; DD-r²SCAN, which is r²SCAN with a share of 1/ε∞ = 0.232 of unscreened exact exchange; the middle-range hybrid HISS; or plain r²SCAN, whose gap is too narrow. The cell has 160 sites, on r²SCAN's lattice, with one mean-value k-point and smooth cutoffs centred on 510 eV (HSE06 and HISS) and 540 eV (DD-r²SCAN and r²SCAN). Each charge's start came from a search of many sites, shapes and spins in r²SCAN and HSE06, on an earlier build. HSE06 relaxed those starts. To find two states that a downhill path joins, one charge's structure is then given the other charge and relaxed. Each method relaxed both states at those spins, and followed each along the line through the minima, with closed shells kept unpolarised. Lower electronic states were searched for at both minima's structures, and not at the other points. The points take a looser SCF tolerance than the default, which moved a test's energy by under 0.2 meV. Where the carrier leaves its orbital on the defect, the difference of the two curves is extended as a straight line. Levels have Kumagai and Oba's correction (Phys. Rev. B 89, 195205), and count from that method's own band edges. The ions beyond the cell are added, as a second vibration that a point charge displaces, to the relaxation energies, Huang–Rhys factors, light, barriers and cross-sections. Cross-sections follow Alkauskas, Yan and Van de Walle (Phys. Rev. B 90, 075202), on each method's anharmonic curves. All take HSE06's electron–phonon coupling with the bands within 26 meV of the edge, uncorrected for the cell's charge, and a point charge's Sommerfeld factor at HSE06's harmonic mean mass. That analysis is by our own code. There is no spin–orbit coupling, dispersion term, vibrational entropy or narrowing of the gap by vibrations.", "lab_check": {"result": "This kind missed most of the marks that were set before it was compared with measurements. Only its levels passed. The figures are HSE06's, mostly for Si, Ge and GaN, and no gate oxide or silicon nitride was checked.", "levels": "Passed in HSE06 and DD-r²SCAN, and missed in the other two. 55 of 57 were found, and missed by 0.13 eV on average (10% of the gap), and by up to 0.67. DD-r²SCAN's missed by 0.13, HISS's by 0.18 and r²SCAN's by 0.28. Differences within a host missed by 0.14 eV, which is 90% of their mean size, though those over 0.2 eV had the right sign in 93% of pairs. The only three in oxides (Ga₂O₃ and ZnO) were all about 0.4 eV too shallow (34 to 71% of their depth). HSE06's gaps of GaN and AlN are 8% too narrow, and the other hybrids' 5 to 16% too wide. Oxides' gaps may be further off.", "relaxation_energies": "Missed. 20 were too large by 0.17 eV on average (53% of the measured mean), as an offset and not a factor, and the other hybrids' were larger still. In GaN about 0.07 eV of that comes from how the measured ones are defined. Changes within a host were good to 28%, and those over 0.1 eV had the right sign in 96% of pairs. Ten phonon energies were 37% too low, largely as they leave out the ions beyond the cell.", "light": "Missed. All 16 energies were too low, by 0.45 eV on average (17%; DD-r²SCAN's missed by 12% and HISS's by 11%) and by up to 1.3 in ZnO, though changes over 0.2 eV within a host all had the right sign. Ten widths in GaN were within 11% on average, but their order was unreliable.", "cross_sections": "Missed badly. 30 of 44 got a value. The 16 that release under three times their relaxation energy were off by a median factor of 10, and by up to 10⁵. The other 14 were off by a median factor of about 6,000, and by up to 10¹⁰ or more, nearly all too low, as were all 7 at attractive centres.", "barriers": "Missed. The cross-sections' own had a value for only 11, which missed by 0.02 eV on average, or as much as their size. Of the 16 classical barriers on the curves, 8 were under 0.1 eV, and the rest were 0.12 to 2.3 eV. So a high barrier or a small cross-section here doesn't show that the real capture is slow."}, "known_error": "A random sample, of 69 levels of 25 defects, was repeated in HSE06 in a cell about twice as large, at one k-point. In gaps over 2 eV the levels moved by 0.3% of the gap on average, the relaxation energies by 1.5% of their mean and the barriers by 5% of theirs. In narrower gaps those were 1.3%, 7% and 27%, the last mostly in a few cases. Cross-sections typically moved under twofold, but at worst by over 10⁵ (in Ge). By the later, fuller set of those repeats, about one in nine distances between the minima, and one in seven Huang–Rhys factors, moved by 10% or more. Searching 26 crossings in all coordinates changed their barriers by about 20% of their mean, and lowered 5 by over 0.1 eV. In a small cell, VASP's HSE06 repeated 172 sums of the two relaxation energies to 0.3% of their mean in the wider gaps, and to 0.5% in the narrower. In one more it ended in another electronic state, and was 55% higher. A barrier that rests on an extended curve is rough. Searching 61 defects again, with three times the random moves, found a lower state at 7 of their 183 stable charges (4%).", "definitions": "Q is the mass-weighted distance along the straight line from the higher charge's minimum (x = 0) to the lower's (x = 1). A charge's relaxation energy is its energy at the other's structure above its own minimum. Its phonon energy is from the cell's curvature along Q about that minimum, and its Huang–Rhys factor counts the phonons in its relaxation. A barrier on the curves is the least classical energy at which the two states meet, with the carrier at its band's edge. Tunnelling or a crossing off the line can make a real activation energy far lower, and a repulsive centre's field adds to it. Marcus's is (released − λ)²/4λ, for the mean relaxation energy λ, where the two are within twofold. A capture is inverted if it releases more than the final charge's relaxation energy. Light's energies are vertical ones, between the level and that band's edge. They're given where they lie in the gap and both charges keep the carrier on the defect, and don't show that it glows. A width is at half height, for a Gaussian. It takes one vibration along the line for all those in the cell, and so is narrower than they would give wherever soft and stiff ones both take part. A cross-section is for direct capture by many phonons alone, into one final structure, and is the coefficient over √(3kT/m), with the density-of-states mass. It leaves out capture through excited or hydrogen-like states, other vibrations, Auger capture and light, so a real one can be far larger. The carrier is taken to be in its band, though many oxides trap holes by themselves. A host's atom between the sites, with an empty site beside it, has sometimes just swung aside by about 1 Å, with its bonds whole. A small v is a vacancy.", "notes_with_values_in_HSE06_unless_they_name_another_method": ["In this host HSE06 traps a hole with no defect, about 0.12 eV from its band's edge. So a defect binds one only by as much as its level is deeper than that.", "Some of these results are doubtful; see the notes after them."], "band_gap_eV": {"HSE06": 2.6, "DD-r²SCAN": 3.52, "HISS": 3.55, "r²SCAN": 1.67}, "level_above_valence_band_eV": {"HSE06": 0.5, "DD-r²SCAN": 1.08, "HISS": 1.07, "r²SCAN": 0.17}, "distance_between_the_minima_u½Å": {"HSE06": 2.98, "DD-r²SCAN": 3.05, "HISS": 3.12, "r²SCAN": 4.49}, "longest_move_of_an_atom_Å": {"HSE06": 0.17, "DD-r²SCAN": 0.17, "HISS": 0.17, "r²SCAN": 0.7}, "part_of_each_relaxation_energy_from_ions_beyond_the_cell_eV": 0.22, "states": [{"charge": 2, "net_spin_μB": 2, "structure_in_HSE06": "One Hf lies on a 6-fold site of In, with 6 O at 2.04 to 2.23 Å. A 6-fold site of In is empty, 3.27 Å from the Hf. Of the host's other atoms, these have drawn together: O–O from 2.96 to 1.30 Å. Of the host's other atoms, these have drawn apart: In–O from 2.23 to 3.15 Å and O–In from 2.23 to 3.16 Å.", "relaxation_is_a_rough_one_from_an_extended_curve_in": "r²SCAN", "relaxation_energy_eV": {"HSE06": 0.86, "DD-r²SCAN": 1.08, "HISS": 1.2, "r²SCAN": 0.83}, "phonon_energy_meV": {"HSE06": 27, "DD-r²SCAN": 28, "HISS": 28, "r²SCAN": 18}, "Huang_Rhys_factor": {"HSE06": 27.0, "DD-r²SCAN": 34.0, "HISS": 38.0, "r²SCAN": 37.0}}, {"charge": 1, "net_spin_μB": 1, "structure_in_HSE06": "One Hf lies on a 6-fold site of In, with 6 O at 2.01 to 2.25 Å. A 6-fold site of In is empty, 3.26 Å from the Hf. Of the host's other atoms, these have drawn together: O–O from 2.96 to 1.30 Å. Of the host's other atoms, these have drawn apart: In–O from 2.23 to 3.15 Å and O–In from 2.23 to 3.17 Å.", "relaxation_is_a_rough_one_from_an_extended_curve_in": "r²SCAN", "relaxation_energy_eV": {"HSE06": 1.11, "DD-r²SCAN": 1.18, "HISS": 1.27, "r²SCAN": 1.65}, "phonon_energy_meV": {"HSE06": 31, "DD-r²SCAN": 31, "HISS": 32, "r²SCAN": 30}, "Huang_Rhys_factor": {"HSE06": 32.0, "DD-r²SCAN": 34.0, "HISS": 36.0, "r²SCAN": 51.0}}], "electron_capture": {"reaction": "Hf_In–v_In(+2) + e⁻ → Hf_In–v_In(+1)", "centre": "attractive", "energy_released_eV": {"HSE06": 2.11, "DD-r²SCAN": 2.44, "HISS": 2.47, "r²SCAN": 1.5}, "barrier_rests_on_an_extended_curve_in": "HSE06 and r²SCAN", "barrier_on_the_curves_eV": {"r²SCAN": 0.0}, "Marcus's_barrier_eV": {"HSE06": 0.32, "DD-r²SCAN": 0.38, "HISS": 0.31, "r²SCAN": 0.01}, "emitted_light_eV": {"HSE06": 1.0, "DD-r²SCAN": 1.26, "HISS": 1.21}, "its_width_at_0_K_eV": {"HSE06": 0.47, "DD-r²SCAN": 0.49, "HISS": 0.5}, "doubts_on_the_cross_section": "An attractive centre often captures much faster through its hydrogen-like states.", "direct_multiphonon_cross_section_at_300_K_cm²": {"HSE06": 1.5e-16, "DD-r²SCAN": 7.7e-18, "HISS": 2.3e-17}, "its_range_among_the_hybrids_in_decades": 1.3, "in_HSE06": {"coupling_eV_per_u½Å": 0.063, "coupling_taken_at": "Hf_In–v_In(+2)", "Sommerfeld_factor_at_300_K": 14.0, "coefficient_at_300_K_cm³_per_s": 3.8e-09, "cross_section_cm²": {"150 K": 3.1e-17, "450 K": 4.9e-16}, "its_activation_energy_near_300_K_eV": 0.08}}, "hole_capture": {"reaction": "Hf_In–v_In(+1) + h⁺ → Hf_In–v_In(+2)", "centre": "repulsive", "energy_released_eV": {"HSE06": 0.5, "DD-r²SCAN": 1.08, "HISS": 1.07, "r²SCAN": 0.17}, "barrier_rests_on_an_extended_curve_in": "HSE06 and r²SCAN", "barrier_on_the_curves_eV": {"HSE06": 0.06, "DD-r²SCAN": 0.0, "HISS": 0.0}, "Marcus's_barrier_eV": {"HSE06": 0.06, "DD-r²SCAN": 0.0, "HISS": 0.01, "r²SCAN": 0.23}, "absorbed_light_that_frees_the_carrier_eV": {"HSE06": 1.61, "DD-r²SCAN": 2.25, "HISS": 2.34}, "doubts_on_the_cross_section": "A point charge overstates the repulsion of so heavy or weakly screened a carrier.", "direct_multiphonon_cross_section_at_300_K_cm²": {"HSE06": 9.1e-22, "DD-r²SCAN": 1.1e-20, "HISS": 8e-21}, "its_range_among_the_hybrids_in_decades": 1.1, "in_HSE06": {"coupling_eV_per_u½Å": 0.0074, "coupling_taken_at": "Hf_In–v_In(+2)", "Sommerfeld_factor_at_300_K": 3.1e-06, "coefficient_at_300_K_cm³_per_s": 4.7e-15, "cross_section_cm²": {"150 K": 9.2e-24, "450 K": 8e-21}, "its_activation_energy_near_300_K_eV": 0.15}}, "agreement_between_methods": {"the_level_lies": {"in the gap's lower half": "HSE06, DD-r²SCAN, HISS and r²SCAN"}, "the_lower_barrier_on_the_curves_is": {"the hole's": "HSE06, DD-r²SCAN and HISS", "the electron's": "r²SCAN"}, "the_electron's_capture_is": {"inverted": "HSE06, DD-r²SCAN and HISS", "not inverted": "r²SCAN"}, "the_hole's_capture_is": {"not inverted": "HSE06, DD-r²SCAN, HISS and r²SCAN"}, "range_of_λ_among_the_hybrids_as_percent_of_its_mean": 22}, "atoms_in_HSE06": {"orbital_that_takes_the_carrier": "By Löwdin's projections at x = 0.5 and one k-point, which can make like atoms differ, it has 78% on O10 (mostly p), and 2% on the half of the atoms that is furthest from the defect.", "bonds_and_near_distances_that_change_most_Å_from_+2_to_+1": ["O10–In1 2.290 → 2.115", "O10–In3 2.182 → 2.050", "In2–O10 2.177 → 2.059", "O3–O9 3.963 → 4.050", "In2–O11 2.125 → 2.205", "O9–O1 3.937 → 4.009", "O3–O10 3.050 → 3.120", "O12–In1 2.122 → 2.187", "In3–O13 2.163 → 2.228"], "shortest_distances_between_a_vacancy's_neighbours_Å": ["O–O 1.30 → 1.30 (2.96 in the perfect crystal)", "O–O 3.01 → 3.02 (2.81 in the perfect crystal)", "O–O 3.08 → 3.08 (2.81 in the perfect crystal)", "O–O 3.08 → 3.09 (2.83 in the perfect crystal)", "O–O 3.05 → 3.12 (2.83 in the perfect crystal)", "O–O 3.24 → 3.29 (2.81 in the perfect crystal)"], "columns": "atom | place at x = 0, in Å from the defect's middle | move to x = 1, in Å | moments at x = 0 and 1, in μB | Bader charges likewise", "nearest_atoms": ["Hf1 | -1.06 1.23 0.18 | 0.01 -0.01 -0.01 | 0.00 0.00 | 2.76 2.75", "O1 | 2.81 -0.80 -0.68 | 0.02 0.02 0.01 | 0.46 0.46 | -0.41 -0.40", "O2 | 2.83 -1.68 0.28 | 0.01 0.02 0.01 | 0.47 0.47 | -0.39 -0.39", "O3 | -0.20 0.33 -1.43 | 0.01 0.04 0.00 | 0.01 0.00 | -1.32 -1.32", "O4 | 0.10 0.28 1.56 | 0.00 0.01 0.01 | 0.00 0.00 | -1.32 -1.32", "O5 | -2.44 -0.21 0.84 | 0.00 0.00 0.00 | 0.00 0.00 | -1.35 -1.35", "O6 | 0.16 2.83 0.85 | 0.00 0.00 0.00 | 0.00 0.00 | -1.35 -1.35", "O7 | -2.06 2.40 -1.33 | -0.01 0.01 0.01 | 0.00 0.00 | -1.36 -1.35", "O8 | -2.50 2.46 1.36 | -0.01 0.01 0.00 | 0.00 0.00 | -1.34 -1.35", "O9 | -0.13 -2.74 1.07 | -0.03 -0.02 0.06 | 0.02 0.01 | -1.27 -1.28", "O10 | 0.16 -2.65 -1.99 | -0.01 -0.04 0.06 | 0.87 0.00 | -0.73 -1.28", "In1 | -1.13 -3.75 -0.45 | 0.08 0.05 -0.07 | 0.01 0.00 | 1.98 1.98", "In2 | -1.22 -1.11 -2.69 | 0.12 -0.12 0.02 | 0.01 0.00 | 1.99 1.99", "In3 | 1.47 -4.21 -2.77 | -0.10 0.09 0.03 | 0.01 0.00 | 1.98 1.98", "O11 | -2.59 0.14 -3.71 | 0.06 -0.03 0.04 | 0.00 0.00 | -1.31 -1.31", "O12 | -2.12 -4.90 1.03 | 0.03 0.02 -0.03 | 0.00 0.00 | -1.31 -1.31", "O13 | 2.63 -5.37 -4.18 | -0.03 0.04 0.03 | 0.00 0.00 | -1.31 -1.31"]}, "curves_in_HSE06": {"columns": "x | Q in u½Å | the cell's energy in eV above its own minimum, of Hf_In–v_In(+2) | of Hf_In–v_In(+1). Brackets mark a point that the curve leaves out, as one charge's electrons are changing their state there or before it, and a dash one that wasn't obtained.", "points": ["-1.92 | -5.72 | 2.589 | –", "-1.39 | -4.14 | 1.390 | –", "-0.90 | -2.68 | 0.593 | (2.827)", "-0.43 | -1.28 | 0.139 | 1.737", "0.00 | 0.00 | 0.000 | 0.888", "0.25 | 0.74 | 0.047 | 0.513", "0.50 | 1.49 | 0.188 | 0.234", "0.75 | 2.23 | 0.408 | 0.060", "1.00 | 2.98 | (0.639) | 0.000", "1.38 | 4.12 | (0.889) | 0.152", "1.76 | 5.24 | – | 0.616", "2.12 | 6.33 | – | 1.418", "2.49 | 7.43 | – | 2.622"]}, "host_crystal": {"primitive_cell_Å": ["5.0785 5.0785 5.0785", "5.0785 -5.0785 -5.0785", "-5.0785 5.0785 -5.0785"], "supercell_matrix": [[-1, 1, 0], [-1, -1, -2], [-1, -2, -1]], "nearest_image_Å": 14.4, "means_over_directions_in_r²SCAN": {"optical_permittivity": 4.31, "static_permittivity": 10.5, "mean_longitudinal_optical_phonon_meV": 70}, "masses_of_one_band_and_valley_in_HSE06": {"electron": {"density_of_states": 0.22, "harmonic_mean": 0.22}, "hole": {"density_of_states": 5.0, "harmonic_mean": 4.4}}}, "notes_on_the_results": {"notes_with_values_in_HSE06_unless_they_name_another_method": ["The search for starts, in HSE06 or r²SCAN, met a state well under its own lowest Hf_In–v_In(+2), at this charge or another, in which the host had rearranged further or another defect had formed. That state wasn't taken as a start.", "In HSE06 the carrier changes its orbital on the defect between the minima. The curves keep to one orbital, so barriers beyond that change are less sure.", "In r²SCAN an atom ended over 0.25 Å from its start, so the values are for another structure than HSE06's.", "In r²SCAN an atom moves by over 0.6 Å, so one straight vibration describes the change only roughly.", "With no defect, this host traps two holes in HSE06 as an O–O bond, and this level is little deeper than that, if at all. "]}, "run_times": ["HSE06 relaxation and search for lower electronic states in our DFT code, 3 runs (159 atoms): 28 to 46 s each on one H100.", "HSE06 in our DFT code: both charges' relaxations, the points of both curves, and the searches for lower electronic states (159 atoms): 319 s on one H100.", "HSE06 relaxation of the perfect supercell, and band edges in the primitive cell, in our DFT code (160 atoms): 18 s on one H200.", "HSE06 electron–phonon couplings with the band edges in our DFT code (159 atoms): 322 s on one H100.", "DD-r²SCAN in our DFT code: both charges' relaxations, the points of both curves, and the searches for lower electronic states (159 atoms): 410 s on one H100.", "DD-r²SCAN relaxation of the perfect supercell, and band edges in the primitive cell, in our DFT code (160 atoms): 17 s on one H100.", "HISS in our DFT code: both charges' relaxations, the points of both curves, and the searches for lower electronic states (159 atoms): 386 s on one H100.", "HISS relaxation of the perfect supercell, and band edges in the primitive cell, in our DFT code (160 atoms): 38 s on one H200.", "r²SCAN in our DFT code: both charges' relaxations, the points of both curves, and the searches for lower electronic states (159 atoms): 2,074 s on 32 vCPUs (AMD EPYC 9755).", "r²SCAN relaxation of the perfect supercell, and band edges in the primitive cell, in our DFT code (160 atoms): 28 s on 32 vCPUs (AMD EPYC)."]}